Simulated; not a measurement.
{"formula": "CuIn3P2S2", "space_group": "P-4m2", "property": "Seebeck coefficient against doping and temperature", "of": {"carriers": "electrons"}, "method": {"name": "Boltzmann equation at a constant relaxation time, on HSE06's bands with spin–orbit coupling, as our own script fitted them to its levels and r²SCAN's", "program": "The DFT code and BoltzTraP2 26.3.1", "known_error": "In our tests on 16 doped crystals with gaps under 1 eV in r²SCAN, it missed 66 measured coefficients by 20 μV/K in the median, and nine in ten by under 70. Our checks add no k-points between the lines that a note describes, so a value can occasionally be off by several times what they show, above all where many bands cross near an edge, as in a supercell."}, "notes": ["Each mass is that of one parabolic band with as many electrons and the same conductivity or Seebeck coefficient.", "The values without an axis are for grains of all orientations side by side.", "While one sign of carrier conducts, the coefficient depends on how the relaxation time changes with energy, and not on its length. The second set of values has scattering in proportion to the density of states, which in doped crystals missed measurements by more, nearly always falling short, and sometimes had the wrong sign.", "The highest power factor is sought among the dopings of 10¹⁷ to 10²¹ per cm³ that give the coefficient the carriers' own sign, and leave the Fermi level within 0.5 eV of the gap.", "Doping only moves the Fermi level in the static crystal's bands, which is crude at 10²¹ per cm³. Phonon drag and polarons are left out, and whether the crystal can be so doped or so heated isn't calculated.", "The remaining notes are on the crystal's structure and ground state.", "r²SCAN puts Cu's and Ag's filled d levels too high, so such a compound's gap is typically 0.6 to 1.1 eV too narrow, and can close."], "caution": "Some of these results are doubtful; see the notes after them.", "structure": {"cell": {"a": 4.082, "c": 11.261}, "sites": [["Cu", "1a", 0, 0, 0], ["In", "1d", 0, 0, 0.5], ["In", "2f", 0.5, 0.5, 0.2325], ["P", "2g", 0, 0.5, 0.3658], ["S", "2g", 0, 0.5, 0.8981]], "relaxed_in": "r²SCAN", "starting_structure": "a calculated one, made by putting other elements into a structure from the Materials Project or the Crystallography Open Database and relaxing it with the learned potential PET-OMat"}, "values": {"net_doping_per_cm3": [1e+18, 1e+19, 1e+20, 1e+21], "seebeck_coefficient_microvolt_per_K": {"300 K": [-219, -76, -22, null], "600 K": [-310, -138, -44, null], "900 K": [-368, -186, -68, null]}, "seebeck_coefficient_with_scattering_by_density_of_states_microvolt_per_K": {"300 K": [-169, -41, -3, null], "600 K": [-252, -85, -6, null], "900 K": [-304, -123, -12, null]}, "seebeck_coefficient_by_axis_microvolt_per_K": {"a": {"300 K": [-218, -76, -22, null], "600 K": [-310, -138, -45, null], "900 K": [-368, -186, -69, null]}, "c": {"300 K": [-220, -76, -22, null], "600 K": [-311, -138, -43, null], "900 K": [-368, -185, -67, null]}}, "conductivity_over_relaxation_time_1e18_per_ohm_m_s": {"300 K": [0.23, 2.0, 13, null], "600 K": [0.21, 1.9, 13, null], "900 K": [0.19, 1.8, 12, null]}, "conductivity_over_relaxation_time_by_axis_1e18_per_ohm_m_s": {"a": {"300 K": [0.22, 2.0, 13, null], "600 K": [0.2, 1.8, 12, null], "900 K": [0.18, 1.7, 12, null]}, "c": {"300 K": [0.24, 2.1, 13, null], "600 K": [0.22, 2.0, 13, null], "900 K": [0.2, 1.8, 13, null]}}, "undoped_seebeck_coefficient_microvolt_per_K": {"600 K": -649, "900 K": -435}, "undoped_seebeck_coefficient_with_scattering_by_density_of_states_microvolt_per_K": {"600 K": -819, "900 K": -528}, "undoped_seebeck_coefficient_by_axis_microvolt_per_K": {"a": {"600 K": -620, "900 K": -408}, "c": {"600 K": -706, "900 K": -488}}, "undoped_conductivity_over_relaxation_time_1e18_per_ohm_m_s": {"600 K": 0.0003, "900 K": 0.015}, "undoped_conductivity_over_relaxation_time_by_axis_1e18_per_ohm_m_s": {"a": {"600 K": 0.00029, "900 K": 0.015}, "c": {"600 K": 0.0003, "900 K": 0.015}}, "undoped_carriers_of_each_sign_per_cm3": {"600 K": 1300000000000000.0, "900 K": 7e+16}, "fermi_level_above_the_conduction_band_bottom_eV": {"300 K": [0.01, 0.13, 0.49, null], "600 K": [-0.05, 0.11, 0.48, null], "900 K": [-0.13, 0.08, 0.46, null]}, "conductivity_mass_in_electron_masses": {"300 K": [0.12, 0.14, 0.22, null], "600 K": [0.14, 0.15, 0.22, null], "900 K": [0.15, 0.16, 0.23, null]}, "seebeck_mass_in_electron_masses": {"300 K": [0.11, 0.12, 0.16, null], "600 K": [0.12, 0.13, 0.16, null], "900 K": [0.13, 0.13, 0.17, null]}, "highest_power_factor_over_relaxation_time_1e10_W_per_m_K2_s": {"300 K": 1.3, "600 K": 3.6, "900 K": 6.5}, "doping_at_that_power_factor_per_cm3": {"300 K": 3e+18, "600 K": 1e+19, "900 K": 2e+19}, "seebeck_coefficient_at_that_power_factor_microvolt_per_K": {"300 K": -134, "600 K": -135, "900 K": -133}, "gap_of_these_bands_eV": 1.02}, "ground_state": {"method": "r²SCAN", "program": "dft", "energy_above_hull_meV_per_atom": 15, "magnetic_order": "none"}, "notes_on_the_results": {"notes": ["The bands are r²SCAN's, corrected by a fit to HSE06's own levels at 41 k-points. Near the edges the fit misses a point that is left out of it by about 8 meV, on average.", "The bands have a gap of 1.02 eV, against a gap of 0.27 eV in r²SCAN with spin–orbit coupling.", "Within 0.3 eV of their bottom, the conduction bands have minima at Γ (one valley).", "The sums count the calculated bands' states within 1.2 eV of the band edges, with BoltzTraP2's limit on the Fermi function's argument (fd._FD_XMAX) set to 60. For the second set, our script finds the mean squared velocity at each energy in bins of 0.005 meV, on up to eight randomly shifted k-meshes.", "BoltzTraP2 interpolated the bands from 515 k-points that symmetry leaves distinct, and misses further points near the edges by about 1 meV. The crystal's lattice planes lie up to 11.3 Å apart, so each k-point near a band edge was put on a line of 16 across the zone, at right angles to those planes. As a check, the sums were repeated with lines of half as many, and with a Fourier series that is smoother from one line to the next, each time with other random shifts. That changes the given tables of Seebeck coefficients and conductivities by 3% or less, with a coefficient's size taken as at least 86 μV/K and at most 500.", "The undoped values hang on the gap, and the coefficient above all on the assumption that electrons and holes have the same relaxation time. At 600 and 900 K they hold only for a perfect crystal, since a real one's defects can outnumber so few carriers. At 300 K so few carriers cross the gap that they aren't given.", "A null Seebeck coefficient at one doping is where the Fermi level would lie over 0.5 eV beyond the gap, which wasn't calculated."]}, "run_times": {"this_property": ["r²SCAN+SOC single point with band energies, 8 runs (8 atoms, 100 k-points): from 10 s (bands at 10 k-points) to 69 s (bands at 126 k-points) on 16 vCPUs, summing to 4.7 min.", "r²SCAN+SOC single point with band energies, 2 runs (8 atoms, 100 k-points, bands at 8 k-points): 33 to 42 s each on 4 vCPUs (AMD EPYC).", "Gaussian-process model of a hybrid's correction to the bands, 3 runs: 1 to 2 s each on 4 vCPUs (Intel Xeon), summing to 4 s.", "HSE06+SOC single point with band energies, 2 runs (8 atoms, 36 k-points, light settings): 2.3 min (bands at 13 k-points) and 3.1 min (bands at 18 k-points) on 16 vCPUs (AMD EPYC).", "BoltzTraP2, band interpolation and Boltzmann transport, 3 runs (8 atoms, 14 bands): from 27 s (325 irreducible k-points) to 35 s (515 irreducible k-points) on 4 vCPUs (AMD EPYC), summing to 89 s.", "BoltzTraP2, band interpolation and search for valleys (8 atoms, 14 bands, 143 irreducible k-points): 11 s on 4 vCPUs (AMD EPYC).", "Together these used 2.9 vCPU-hours."]}}